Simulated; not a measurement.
{"formula": "Rb3TiOF5", "space_group": "I4mm", "property": "band gap", "method": {"name": "HSE06, without phonons or spin–orbit coupling, but for the values that name the coupling", "program": "dft"}, "notes": ["Coordinates of k are in the reciprocal axes of the conventional cell."], "values": {"band_gap_eV": 6.23, "gap_type": "direct", "valence_top_at": "Γ", "conduction_bottom_at": "Γ", "least_direct_gap_eV": 6.23, "band_gap_with_spin_orbit_eV": 6.22}, "structure": {"cell": {"a": 6.41, "c": 9.167}, "sites": [["Rb", "2a", 0, 0, 0], ["Rb", "4b", 0, 0.5, 0.2382], ["Ti", "2a", 0, 0, 0.4863], ["O", "2a", 0, 0, 0.3007], ["F", "2a", 0, 0, 0.7152], ["F", "8c", 0.2114, 0.2114, 0.5128]], "relaxed_in": "r²SCAN", "starting_structure": "a calculated one from the Open Quantum Materials Database"}, "ground_state": {"method": "r²SCAN", "program": "dft", "energy_above_hull_meV_per_atom": 0, "band_gap_eV": 4.71, "magnetic_order": "none"}, "notes_on_the_results": {"notes": ["The conduction bands are as low at the zone-boundary point k = (0, 0, 1), to within 0.01 eV.", "The gap with spin–orbit coupling is HSE06's, less the 0.01 eV that the coupling takes from the gap in r²SCAN on this structure."], "on_the_method": {"known_error": "In our tests on 35 oxides of early transition metals to which it gave over 4 eV, HSE06's gap was always wider than the measured one, mostly an edge of absorption, by 1.0 eV on average."}}, "run_times": {"this_property": ["HSE06 single point with band energies (10 atoms, 3×3×3 k-mesh, bands at 5 k-points): 8 s on 16 vCPUs (AMD EPYC).", "r²SCAN+SOC single point with band energies (10 atoms, 75 k-points, with a search for the band edges over many further k-points): 13 s on 16 vCPUs (AMD EPYC).", "Together these used 5.6 vCPU-minutes.", "Of these, the runs added for a study of the band edges with spin–orbit coupling (methods run: r²SCAN+SOC) used 3.5 vCPU-minutes.", "A calculation may also rest on runs that weren't added for it."]}}